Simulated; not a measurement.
{"formula": "Rb2SrSnO4", "space_group": "I-4", "property": "relaxed structure and formation energy", "method": {"name": "r²SCAN", "program": "dft", "known_error": "On oxides and halides in our tests, it missed measured formation enthalpies by 0.07 eV per atom and volumes by 1% on average. Its competing phases and elements may have used any of our builds. Put on one zero, their energies agreed within 0.13 meV per atom in nine of ten, but about one magnetic run in fifty ended in another state."}, "notes": ["A learned potential took the relaxation's first steps, and DFT finished it. No distortion of lower symmetry was looked for, except any that an order of spins or orbitals brings, so the crystal may be unstable against one.", "The values with spin–orbit coupling rest on a further run, with no atom moved. All the others leave it out.", "The hull is built from a list of measured and predicted phases of these elements, in the same method. Most of those were relaxed by a learned potential and then loosely by DFT, which in a few left the potential's cell as it was.", "A label such as Rb1 counts that element's sites, in the structure's order.", "The formation energy is relative to bcc Rb, fcc Sr (ferromagnetic in r²SCAN, unlike the real metal; the moments lower that metal by about 8 meV per Sr atom), grey Sn and O₂ molecules.", "Our list of phases has no other structure of this formula, so none was compared.", "The gap in r²SCAN is typically 20 to 30% too narrow, by our tests."], "values": {"formation_energy_eV_per_atom": -2.0, "energy_above_hull_meV_per_atom": 68, "cohesive_energy_eV_per_atom": 4.24, "band_gap_eV": 3.09, "gap_is_direct": false, "least_direct_gap_eV": 3.13, "density_g_per_cm3": 4.24, "volume_Å3_per_atom": 21.62, "magnetic_order": "none", "formation_energy_with_spin_orbit_eV_per_atom": -1.998, "band_gap_with_spin_orbit_eV": 3.09, "least_direct_gap_with_spin_orbit_eV": 3.12, "dimensions_of_bonding": 3, "is_polar": false, "nearest_neighbours_Å": {"Sn–O": 1.97, "Sr–O": 2.37, "Rb–O": 2.79}, "neighbours": {"Rb1": "4 O at 2.79 Å [RbO₄, with angles of 100 and 132°]", "Rb2": "8 O (4 at 3.00 and 4 at 3.70 Å)", "Sr": "4 O at 2.37 Å [SrO₄ tetrahedron, angles 103 to 123°]", "Sn": "4 O at 1.97 Å [SnO₄ tetrahedron, angles 105 to 118°]", "O": "1 Sn at 1.97 Å, 1 Sr at 2.37 Å and 4 Rb (2 at 2.79 to 3.00 and 2 at 3.70 to 3.79 Å)"}, "shortest_distances_of_other_pairs_Å": {"Rb–Rb": 3.83, "Rb–Sr": 3.83, "Rb–Sn": 3.83, "Sr–Sn": 3.83}, "lowest_mixture_of_other_formulas": [{"formula": "Rb4SnO4", "space_group": "P-1", "share_of_atoms": 0.562, "formation_energy_eV_per_atom": -1.623, "structure_is_from": "the Materials Project"}, {"formula": "Sr2SnO4", "space_group": "P4_2/ncm", "share_of_atoms": 0.438, "formation_energy_eV_per_atom": -2.642, "structure_is_from": "the Materials Project"}], "energy_above_that_mixture_meV_per_atom": 68}, "structure": {"cell": {"a": 6.339, "c": 8.61}, "sites": [["Rb", "2a", 0, 0, 0], ["Rb", "2c", 0, 0.5, 0.25], ["Sr", "2b", 0, 0, 0.5], ["Sn", "2d", 0, 0.5, 0.75], ["O", "8g", 0.1595, 0.2869, 0.6325]], "relaxed_in": "r²SCAN", "before_relaxation": {"source": "a calculated one from the Alexandria database", "space_group": "I-4", "cell": {"a": 6.307, "c": 9.176}, "sites": [["Rb", "2a", 0, 0, 0], ["Rb", "2c", 0, 0.5, 0.25], ["Sr", "2b", 0, 0, 0.5], ["Sn", "2d", 0, 0.5, 0.75], ["O", "8g", 0.1581, 0.2841, 0.6342]]}}, "notes_on_the_results": {"notes": ["Through its 4 O, Sr shares corners with 4 Sn. Through its 4 O, Sn shares corners with 4 Sr. That count leaves out Rb.", "No moments survive from a start with parallel spins.", "The band gap is indirect, from a point near k = (0.55, 0.03, 0) to Γ. The least direct gap lies at Γ. Here k is in the reciprocal axes of the conventional cell."]}, "run_times": {"relaxation_and_ground_state": ["The learned potential PET-MAD, first guess at the structure, which DFT may not use (8 atoms): 12 s on 4 vCPUs (Intel Xeon).", "r²SCAN single point, 3 runs (8 atoms): from 7 s (45 k-points) to 16 s (6×6×6 k-mesh) on 4 vCPUs, summing to 38 s.", "r²SCAN relaxation (8 atoms, 4×4×4 k-mesh, 6 steps): 8 s on 4 vCPUs (AMD EPYC).", "r²SCAN single point with band energies, 2 runs (8 atoms, 4×4×4 k-mesh): 5 s (bands at 13 k-points) and 9 s (bands at 76 k-points) on 4 vCPUs (AMD EPYC).", "r²SCAN+SOC single point with band energies (8 atoms, 45 k-points, bands at 9 k-points): 15 s on 4 vCPUs (Intel Xeon).", "Together these used 5.8 vCPU-minutes."]}}